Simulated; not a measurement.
{"formula": "Sc3SnSe2", "space_group": "Immm", "property": "plasma frequency and Fermi velocity", "method": {"name": "r²SCAN", "program": "The DFT code and BoltzTraP2 26.3.1", "known_error": "In our tests on 28 metals, its plasma frequencies missed the measured ones by 13% in the median and were mostly too high, most of all in the magnets Fe and FeSn, at 1.7 and 2.6 times the measured."}, "notes": ["BoltzTraP2 interpolated the bands from 639 irreducible k-points. The sums over the Fermi surface are at 300 K, without spin–orbit coupling. The plasma frequency is Drude's, unscreened. All electrons are taken to have one mean free path λ, which isn't calculated. Correlations that make electrons heavier are left out."], "values": {"plasma_frequency_eV": 3.61, "rms_fermi_velocity_1e5_m_per_s": 5.48, "resistivity_times_mean_free_path_1e-16_ohm_m2": 21.2, "lowest_plasma_frequency_eV": 3.39, "highest_plasma_frequency_eV": 3.9, "resistivity_times_mean_free_path_along_best_axis_1e-16_ohm_m2": 19.7, "resistivity_times_mean_free_path_along_worst_axis_1e-16_ohm_m2": 22.7}, "structure": {"cell": {"a": 3.948, "b": 5.632, "c": 11.959}, "sites": [["Sc", "2a", 0, 0, 0], ["Sc", "4i", 0, 0, 0.3279], ["Sn", "2d", 0.5, 0, 0.5], ["Se", "4j", 0.5, 0, 0.1653]], "relaxed_in": "r²SCAN", "starting_structure": "a calculated one from the Alexandria database"}, "ground_state": {"method": "r²SCAN", "program": "dft", "energy_above_hull_meV_per_atom": 51, "magnetic_order": "none"}, "notes_on_the_results": {"notes": ["The plasma frequency is 3.90 eV along b, 3.54 along a and 3.39 along c, with a root mean square of 3.61. On their own k-mesh, these sums have 0.37 states per eV and atom at the Fermi level.", "The resistivity times λ is 19.7 × 10⁻¹⁶ Ω m² along b, 21.5 along a and 22.7 along c, with a harmonic mean of 21.2."]}, "run_times": {"this_property": ["r²SCAN single point with band energies (6 atoms, 320 k-points, bands at 98 k-points): 12 s on 4 vCPUs (AMD EPYC).", "r²SCAN single point with band energies, 4 runs (6 atoms, 320 k-points): from 6 s (bands at 249 k-points) to 13 s (bands at 639 k-points) on 16 vCPUs (AMD EPYC), summing to 40 s.", "BoltzTraP2, band interpolation and Boltzmann transport, 3 runs (6 atoms): from 4 s (4 bands, 98 irreducible k-points) to 5 s (5 bands, 639 irreducible k-points) on 4 vCPUs (AMD EPYC), summing to 14 s.", "Together these used 12 vCPU-minutes."]}}